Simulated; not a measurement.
{"formula": "MgNiSi2", "space_group": "P2_1/m", "property": "Bader charges", "method": {"name": "r²SCAN, with Bader's analysis of the density", "program": "our DFT code", "known_error": "In our tests on over 100 crystals, our DFT code's and VASP's mean charges of an element differed by 0.01 e in the median, and by about 0.3 e at most, in perchlorates, where our DFT code's match a calculation with all the electrons."}, "notes": ["Sites are numbered by element in the order of the structure's list, and are given only where an element's atoms differ by 0.05 e or more.", "A Bader charge is not an oxidation state: in a salt it's usually smaller, and in an alloy it also counts how the atoms share the space.", "Our own script averages the atoms' charges, and gives any maximum of the density on a bond between two like atoms of a non-metal or metalloid to those atoms.", "Electrons between the atoms, as in an electride, count as an atom's unless the density has a maximum there."], "values": {"mean_charges_e": {"Mg": 1.63, "Ni": -1.09, "Si": -0.27}, "charges_of_unlike_sites_e": {"Si1": -0.68, "Si2": 0.14}, "mean_basin_volumes_Å3": {"Mg": 6.0, "Ni": 16.7, "Si": 18.2}}, "structure": {"cell": {"a": 3.695, "b": 3.645, "c": 8.851, "beta": 98.38}, "sites": [["Mg", "2e", 0.1423, 0.25, 0.2223], ["Ni", "2e", 0.3086, 0.25, 0.6645], ["Si", "2e", 0.4212, 0.25, 0.9217], ["Si", "2e", 0.7498, 0.25, 0.4999]], "relaxed_in": "r²SCAN", "starting_structure": "a calculated one from the Alexandria database"}, "ground_state": {"method": "r²SCAN", "program": "our DFT code", "energy_above_hull_meV_per_atom": 35, "magnetic_order": "none"}, "run_times": {"this_property": ["Our DFT code, r²SCAN single point with Bader charges (8 atoms, 792 k-points): 14 s on 16 vCPUs (AMD EPYC)."]}}